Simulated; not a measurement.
{"formula": "La3CrAl3Ge2", "space_group": "P-62m", "property": "Bader charges", "method": {"name": "r²SCAN, with Bader's analysis of the density", "program": "our DFT code", "known_error": "In our tests on over 100 crystals, our DFT code's and VASP's mean charges of an element differed by 0.01 e in the median, and by about 0.3 e at most, in perchlorates, where our DFT code's match a calculation with all the electrons."}, "notes": ["Sites are numbered by element in the order of the structure's list, and are given only where an element's atoms differ by 0.05 e or more.", "A range is over the atoms of one site, which the magnetic order or its distortion makes unlike.", "A Bader charge is not an oxidation state: in a salt it's usually smaller, and in an alloy it also counts how the atoms share the space.", "Our own script averages the atoms' charges, and gives any maximum of the density on a bond between two like atoms of a non-metal or metalloid to those atoms.", "Electrons between the atoms, as in an electride, count as an atom's unless the density has a maximum there.", "The remaining notes are on the crystal's structure and ground state.", "r²SCAN puts the magnetic metals Cr, Fe and Co too low in energy beside many of their compounds, so one that has been made can seem unstable, most of all where that element is among its competing phases.", "r²SCAN can give a metal moments that are too large, or that the real one lacks, and can choose the wrong order."], "caution": "The crystal's structure or ground state is in some doubt; see the notes after the results.", "structure": {"cell": {"a": 7.286, "c": 4.481}, "sites": [["La", "3f", 0.4082, 0, 0], ["Cr", "1a", 0, 0, 0], ["Al", "3g", 0.7703, 0, 0.5], ["Ge", "2d", "1/3", "2/3", 0.5]], "relaxed_in": "r²SCAN", "starting_structure": "a calculated one from the Alexandria database"}, "values": {"mean_charges_e": {"La": 1.3, "Cr": -0.46, "Al": 0.02, "Ge": -1.76}, "charges_of_unlike_sites_e": {"Al": {"from": -0.02, "to": 0.06}}, "mean_basin_volumes_Å3": {"La": 22.9, "Cr": 19.5, "Al": 19.5, "Ge": 29.5}}, "ground_state": {"method": "r²SCAN", "program": "our DFT code", "energy_above_hull_meV_per_atom": 44, "magnetic_order": "antiferromagnetic"}, "notes_on_the_results": {"notes": ["The remaining notes are on the crystal's structure and ground state.", "In its magnetic order, a distortion shifts atoms by up to 0.04 Å, which is averaged out in the structure that is given."]}, "run_times": {"this_property": ["Our DFT code, r²SCAN single point with Bader charges (36 atoms, 147 k-points, spin-polarised): 2.6 min on 16 vCPUs (AMD EPYC)."]}}